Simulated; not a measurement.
{"formula": "BaCoPuS3", "space_group": "Cmcm", "property": "magnetic ground state among collinear orders", "method": {"name": "r²SCAN", "program": "dft", "known_error": "On compounds of Ce, Yb and the actinides in our tests, it told rightly whether a magnet has a net moment or is an antiferromagnet in 29 of 41, and gave moments to 30 of 43 that have no magnetic order."}, "notes": ["The moments are spins alone, and a site's is that within a sphere whose radius is about 0.4 of its atom's shortest bond.", "A label such as S1 counts that element's sites, in the structure's order.", "The values with spin–orbit coupling rest on a further run, with no atom moved and the spins started along c. All the others leave it out. A small change in an actinide's spin doesn't show that the coupling matters little.", "The polarisation is averaged over about 0.1 eV.", "A partly filled 5f shell has several states in r²SCAN, and a calculation can end in one that is up to 0.1 eV per atom above the lowest, with another gap and another ranking of the magnetic orders. In our tests, r²SCAN's volumes for metals with moments on plutonium ran from 6% too small to 10% too large.", "The moments on plutonium are the spins alone, without the orbital moment, which opposes the spin and is usually as large or larger. The real moments on plutonium, and their order, may be quite different, and in many such metals they vanish. With five 5f electrons plutonium's real moment is about 1 μB at most, and with six it is zero, so a larger spin here doesn't mean a larger real moment.", "The fillings of the 5f orbitals in these states weren't compared, so some of the difference between them may not be a coupling of the spins.", "Without a U, r²SCAN can turn an insulating sulfide or selenide with moments into a metal, as r²SCAN did GaV₄S₈ in our tests, though most such metals had no gap in HSE06 either.", "r²SCAN can give a metal moments that are too large, or that the real one lacks, and can choose the wrong order.", "r²SCAN puts the magnetic metals Cr, Fe and Co too low in energy beside many of their compounds, so this crystal's energy above the hull may be too high."], "caution": "Some of these results are doubtful; see the notes after them.", "values": {"magnetic_order": "ferrimagnetic", "kind_of_order_is_decided_in_this_method": false, "net_moment_μB_per_formula_unit": 3.0, "magnetisation_T": 0.24, "site_moments_μB": {"Co": -1.87, "Pu": 4.71, "S1": -0.08, "S2": -0.06}, "spin_polarisation_at_fermi_level_percent": 100, "whole_band_gap_of_the_insulating_spin_eV": 1.44, "with_spin_orbit": {"sizes_of_spin_moments_μB": {"Co": 1.85, "Pu": 4.52}, "net_spin_moment_μB_per_formula_unit": 2.86}, "without_it_on_the_same_k_points": {"sizes_of_spin_moments_μB": {"Co": 1.87, "Pu": 4.71}, "net_spin_moment_μB_per_formula_unit": 3.0}, "list_of_orders": [{"order": "the ground state's order (spins opposed in all of the Co–Pu pairs at 3.33 Å, none of the Co–Co pairs at 4.10 Å and all of the Co–Pu pairs at 7.03 Å)", "energy_meV_per_magnetic_atom": -69}, {"order": "spins opposed in all of the Co–Pu pairs at 3.33 Å, none of the Co–Co pairs at 4.10 Å and none of the Co–Pu pairs at 7.03 Å", "energy_meV_per_magnetic_atom": -68}, {"order": "spins opposed in half of the Co–Pu pairs at 3.33 Å, all of the Co–Co pairs at 4.10 Å and all of the Co–Pu pairs at 7.03 Å", "energy_meV_per_magnetic_atom": -42}, {"order": "parallel spins", "energy_meV_per_magnetic_atom": 0}]}, "structure": {"cell": {"a": 4.067, "b": 13.547, "c": 10.393}, "sites": [["Ba", "4c", 0, 0.2515, 0.25], ["Co", "4c", 0, 0.5211, 0.25], ["Pu", "4a", 0, 0, 0], ["S", "4c", 0, 0.9328, 0.25], ["S", "8f", 0, 0.3698, 0.5721]], "relaxed_in": "r²SCAN", "starting_structure": "a calculated one from the Alexandria database"}, "ground_state": {"method": "r²SCAN", "program": "dft", "energy_above_hull_meV_per_atom": 25}, "notes_on_the_results": {"notes": ["By their coarse meshes of k-points, the list's energies can be several meV off.", "The magnetic order is undecided, since the lowest states are too close to rank with confidence. One of them has opposed spins and no net moment, and the values are for another. Spins are opposed in all of the Co–Pu pairs at 3.31 Å and in none of the Co–Co pairs at 4.07 Å. The pairs that S bridges at over 140° are Pu–S–Pu at 5.20 Å (141°), all parallel.", "This is the lowest state found from 18 collinear starts. The list's distances and energies, per Co or Pu atom, are from rougher runs with fewer k-points, on the structure relaxed from parallel spins. With the two compared states relaxed and with the full k-points, this state lies 71 meV per Co or Pu atom below parallel spins. The list leaves out further states, from −42 up.", "It is a half-metal, with its gap in the minority spin. DFT can miss strong correlation in the 5f bands of plutonium, so the real states at the Fermi level may be quite different.", "Spin–orbit coupling takes the ground state's density of states at the Fermi level from 0.25 to 0.45 per eV per atom."]}}